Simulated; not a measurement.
{"reaction": "Mg(iBu)2 → MgH(iBu) + Me2C=CH2", "what": "β-Hydride elimination from iBu in diisobutylmagnesium, in the gas", "ligands": {"iBu": "isobutyl"}, "about": "Each species is calculated as one uncharged molecule in vacuum, in its lowest form found, whatever its form in a real solid, liquid or vapour. Molecules are chosen to fill series, and some have never been made.", "series": ["β-Hydride elimination from iBu in M(iBu)2, in the gas", "β-Hydride elimination from X in MgX2, in the gas"], "method": {"program": "The DFT code, in Gaussian basis sets, with all electrons and scalar relativity (X2C).", "structures": "Shapes, conformers and spins were searched with the learned potential OrbMol-v2. The lowest few of each spin were then relaxed in PBE0-D3(BJ), which also gave the harmonic vibrations. That used x2c-TZVPPall on C and H, and the energies' basis on other atoms.", "energies": "Single points on those structures, each with a search for lower electronic states, in x2c-TZVPPall (quadruple zeta from K on) with added diffuse functions, and with no counterpoise correction. Open shells are unrestricted, and so is a singlet where that lowers it. Each species has the spin that is lowest in ωB97M-V, which is the main method. ωB97M(2) is a double hybrid.", "CCSD(T)": "On restricted Hartree–Fock orbitals, in x2c-TZVPPall, plus MP2's change on going to x2c-QZVPPall with added diffuse functions. Hf to Hg instead have cc-pwCVTZ-PP and cc-pwCVQZ-PP, with core potentials. The valence is correlated, with any shells just under it, and the rest is frozen. It isn't extrapolated to a complete basis.", "thermal_terms": "An ideal gas at 1 bar, of rigid rotors with PBE0-D3(BJ)'s unscaled harmonic vibrations. The entropy of modes under about 100 cm⁻¹ is damped by Grimme's formula. Only one conformer counts, so entropies and free energies of floppy molecules are rough. All the methods share these terms, and the spin–orbit shift.", "charges_and_bond_orders": "Intrinsic charges and spin populations come from the DFT code's own form of intrinsic atomic orbitals, and bond orders are Wiberg–Mayer indices in similar orbitals.", "spin_orbit_coupling": "Only degenerate radicals' first-order lowering is counted, from their PBE0 orbitals, or for a free atom from the DFT code's built-in PBE atom."}, "check_against_measurements": "This kind of step is unchecked, as the check had no such case. On 16 measured enthalpies of reductive elimination (of H2, CH4, SiH4 or a halogen, mostly from groups 13 and 14), ωB97M-V is off by a mean of 11 kJ/mol (3.7%), and passes the marks that were set beforehand.", "check_of_the_search": "Of 139 random reactions that were searched again, with 2.5 times the effort and other random starts, 0 of 263 species and 2 of 32 saddles came out over 4 kJ/mol lower. The largest fall in a barrier was 41 kJ/mol (13%). The reaction enthalpies moved by a mean of 0.1 kJ/mol (0.04%). That leaves out 1 whose repeat hadn't ended.", "products_less_reactants": {"enthalpy_at_298_K_kJ_per_mol": {"ωB97M-V": 85.5, "PBE0-D3(BJ)": 95.7, "r²SCAN-D4": 86.6, "ωB97M(2)": 88.0, "CCSD(T)": 87.4}, "agreement": "The 5 values agree on its sign. They span 10 kJ/mol, or 12% of ωB97M-V's.", "its_parts_kJ_per_mol": {"ωB97M-V electronic energy": 103.1, "spin–orbit shift": 0.0, "PBE0-D3(BJ) zero-point energy": -18.8, "heating to 298 K": 1.2}, "PBE0-D3(BJ)_entropy_at_298_K_J_per_mol_K": 172, "ωB97M-V_Gibbs_energy_at_1_bar_kJ_per_mol": {"298 K": 34, "500 K": -4, "700 K": -42}, "D3(BJ)_dispersion's_part_of_PBE0's_value_kJ_per_mol": 13.1}, "barrier": {"path": "One step, in the reactant's spin, in which a hydrogen moves from the ligand's β carbon to the centre, through a four-membered ring. No other mechanism was searched, and one may be faster.", "no_result": "In 32 tries the learned potential OrbMol-v2 found no saddle point that joins these reactants and products. That doesn't show that there is none."}, "species": [{"species": "Mg(iBu)2", "name": "diisobutylmagnesium", "formula": "C8H18Mg", "spin": "singlet", "starts_relaxed": {"by the learned potential": 32, "by DFT, until clearly higher": 3}, "in_PBE0-D3(BJ)": {"bonds_to_the_centre": [{"ligand": "iBu", "count": 2, "distances_Å": {"Mg–C": 2.11}, "bond_order": 0.48, "relaxed_force_constant_N_per_m": 146, "ligand's_intrinsic_charge_e": -0.67}], "angles_degrees": {"C–Mg–C": [180]}, "centre's_charge_e": {"intrinsic": 1.33, "Bader": 1.53}, "dipole_moment_D": 0.27, "highest_filled_level_eV": -5.86, "orbital_gap_eV": 5.41, "zero_point_energy_kJ_per_mol": 629.6, "entropy_at_298_K_J_per_mol_K": 468, "strongest_harmonic_infrared_bands_[cm⁻¹,km/mol]": [[615, 77], [3002, 168], [3012, 116], [3081, 245], [3115, 106]], "atoms_Å": "Mg 0.000 0.000 0.000; C -1.188 -2.684 1.677; C -1.493 -1.322 2.283; C -0.383 -0.908 3.237; C -1.715 -0.269 1.199; H -1.083 -3.458 2.442; H -0.243 -2.658 1.116; H -1.972 -2.995 0.984; H -2.408 -1.436 2.884; H 0.578 -0.837 2.709; H -0.585 0.069 3.682; H -0.250 -1.629 4.048; H -2.564 -0.559 0.567; H -2.002 0.684 1.659; C 1.776 -2.132 -1.944; C 2.558 -1.000 -1.294; C 3.070 -1.429 0.072; C 1.716 0.271 -1.198; H 0.910 -2.410 -1.329; H 2.384 -3.032 -2.066; H 1.400 -1.841 -2.928; H 3.441 -0.815 -1.925; H 3.719 -2.306 0.009; H 3.630 -0.627 0.557; H 2.235 -1.696 0.735; H 1.418 0.598 -2.202; H 2.322 1.089 -0.788"}}, {"species": "MgH(iBu)", "name": "hydrido(isobutyl)magnesium", "formula": "C4H10Mg", "spin": "singlet", "starts_relaxed": {"by the learned potential": 32, "by DFT, until clearly higher": 2}, "in_PBE0-D3(BJ)": {"bonds_to_the_centre": [{"ligand": "H", "count": 1, "distances_Å": {"Mg–H": 1.712}, "bond_order": 0.53, "relaxed_force_constant_N_per_m": 145, "ligand's_intrinsic_charge_e": -0.61}, {"ligand": "iBu", "count": 1, "distances_Å": {"Mg–C": 2.105}, "bond_order": 0.46, "relaxed_force_constant_N_per_m": 149, "ligand's_intrinsic_charge_e": -0.67}], "angles_degrees": {"C–Mg–H": [179]}, "centre's_charge_e": {"intrinsic": 1.28, "Bader": 1.53}, "dipole_moment_D": 1.07, "highest_filled_level_eV": -6.35, "orbital_gap_eV": 5.92, "zero_point_energy_kJ_per_mol": 327.6, "entropy_at_298_K_J_per_mol_K": 350, "strongest_harmonic_infrared_bands_[cm⁻¹,km/mol]": [[307, 383], [605, 92], [1594, 314], [3002, 70], [3082, 107]], "atoms_Å": "Mg 0.000 0.000 0.000; H -1.248 -1.149 0.226; C 0.034 3.182 -1.176; C 1.094 2.829 -0.145; C 0.574 3.095 1.260; C 1.559 1.382 -0.298; H -0.872 2.578 -1.027; H 0.389 2.995 -2.192; H -0.268 4.230 -1.110; H 1.942 3.509 -0.309; H -0.319 2.490 1.467; H 0.289 4.141 1.399; H 1.323 2.845 2.015; H 2.372 1.174 0.408; H 1.990 1.232 -1.296"}}, {"species": "Me2C=CH2", "name": "isobutene", "formula": "C4H8", "smiles": "C=C(C)C", "spin": "singlet"}], "run_times": ["search over shapes, conformers and spins, with the learned potential OrbMol-v2, 3 runs (12 to 27 atoms): 18 to 163 s each on 4 vCPUs (AMD EPYC, Intel Xeon).", "PBE0-D3(BJ) relaxations and vibrations, in the DFT code (27 atoms): 285 s on 8 vCPUs (AMD EPYC).", "single points in four functionals, with PBE0's charges and bond orders, in the DFT code (27 atoms): 204 s on 8 vCPUs (AMD EPYC).", "PBE0-D3(BJ) relaxations and vibrations, in the DFT code, 2 runs (12 to 15 atoms): 16 to 130 s each on 4 vCPUs (AMD EPYC).", "single points in four functionals, with PBE0's charges and bond orders, in the DFT code, 2 runs (12 to 15 atoms): 53 to 103 s each on 4 vCPUs (AMD EPYC).", "CCSD(T) in a triple-zeta basis, and MP2 in a quadruple-zeta one, in the DFT code (27 atoms): 35 s on one H200.", "CCSD(T) in a triple-zeta basis, and MP2 in a quadruple-zeta one, in the DFT code (15 atoms): 61 s on 16 vCPUs (AMD EPYC).", "CCSD(T) in a triple-zeta basis, and MP2 in a quadruple-zeta one, in the DFT code (12 atoms): 16 s on 8 vCPUs (AMD EPYC).", "search for the saddle point, with the learned potential OrbMol-v2 (27 atoms): 785 s on 4 vCPUs (AMD EPYC)."]}